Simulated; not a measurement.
{"formula": "CaPd(PO4)2", "space_group": "P-3", "property": "Bader charges", "method": {"name": "r²SCAN, with Bader's analysis of the density", "program": "our DFT code", "known_error": "In our tests on over 100 crystals, our DFT code's and VASP's mean charges of an element differed by 0.01 e in the median, and by about 0.3 e at most, in perchlorates, where our DFT code's match a calculation with all the electrons."}, "notes": ["Sites are numbered by element in the order of the structure's list, and are given only where an element's atoms differ by 0.05 e or more.", "A Bader charge is not an oxidation state: in a salt it's usually smaller, and in an alloy it also counts how the atoms share the space.", "Our own script averages the atoms' charges, and gives any maximum of the density on a bond between two like atoms of a non-metal or metalloid to those atoms.", "The remaining notes are on the crystal's structure and ground state.", "In our tests on compounds of Rh, Ir, Pd, Pt or Au with oxygen or a halogen, the gap in r²SCAN was typically 30 to 50% narrower than HSE06's, which may itself be too wide."], "structure": {"cell": {"a": 4.72, "c": 7.123}, "sites": [["Ca", "1a", 0, 0, 0], ["Pd", "1b", 0, 0, 0.5], ["P", "2d", "1/3", "2/3", 0.2569], ["O", "2d", "1/3", "2/3", 0.045], ["O", "6g", 0.0369, 0.3376, 0.3212]], "relaxed_in": "r²SCAN", "starting_structure": "a calculated one from the Alexandria database"}, "values": {"mean_charges_e": {"Ca": 1.71, "Pd": 1.67, "P": 3.85, "O": -1.39}, "charges_of_unlike_sites_e": {"O1": -1.52, "O2": -1.34}, "mean_basin_volumes_Å3": {"Ca": 12.8, "Pd": 10.7, "P": 2.8, "O": 13.5}}, "ground_state": {"method": "r²SCAN", "program": "our DFT code", "energy_above_hull_meV_per_atom": 61, "magnetic_order": "none"}, "run_times": {"this_property": ["Our DFT code, r²SCAN single point with Bader charges (12 atoms, 384 k-points): 20 s on 4 vCPUs (AMD EPYC)."]}}